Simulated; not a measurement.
{"formula": "Sr2AmRuO6", "space_group": "P2_1/c", "property": "plasma frequency and Fermi velocity", "method": {"name": "r²SCAN", "program": "The DFT code and BoltzTraP2 26.3.1", "known_error": "In our tests on 28 metals, its plasma frequencies missed the measured ones by 13% in the median and were mostly too high, most of all in the magnets Fe and FeSn, at 1.7 and 2.6 times the measured."}, "notes": ["BoltzTraP2 interpolated the bands from 1505 irreducible k-points. The sums over the Fermi surface are at 300 K, without spin–orbit coupling. The plasma frequency is Drude's, unscreened. All electrons are taken to have one mean free path λ, which isn't calculated. Correlations that make electrons heavier are left out.", "In reality an actinide's 5f bands are much changed by spin–orbit coupling and by correlation, which are left out, so these figures are only a rough guide wherever those bands reach the Fermi level.", "These are the figures of the magnetic order that is given, and can change much with that order.", "The remaining notes are on the crystal's structure and ground state.", "Nearly all the compounds of Am from which the hull is built are copies of like elements' compounds, so a missing competing phase is likelier than usual.", "A partly filled 5f shell has several states in r²SCAN, and a calculation can end in one that is up to 0.1 eV per atom above the lowest, with another gap and another ranking of the magnetic orders. In our tests against measurement, r²SCAN bound trivalent americium too weakly, by about 0.8 eV for each Am atom, and tetravalent by 0.4. So it can make americium divalent where it really isn't.", "The ground state's moments on americium are the spins alone, without the orbital moments that spin–orbit coupling brings. In trivalent americium, the usual kind, the orbital moment cancels the spin, so americium may really have no moment.", "r²SCAN puts the filled 5f levels of americium too high and the empty ones too low, which can close a gap, and then makes its magnetic order unreliable.", "Without a U, r²SCAN can turn an insulating oxide or halide with moments into a metal.", "The magnetic orders were compared without spin–orbit coupling, which is strong on Ru, and can change which is lowest.", "r²SCAN can give a metal moments that are too large, or that the real one lacks, and can choose the wrong order."], "caution": "Some of these results are doubtful; see the notes after them.", "structure": {"cell": {"a": 5.773, "b": 5.877, "c": 9.958, "beta": 124.69}, "sites": [["Sr", "4e", 0.2613, 0.0397, 0.751], ["Am", "2a", 0, 0, 0], ["Ru", "2d", 0.5, 0, 0.5], ["O", "4e", 0.1848, 0.0197, 0.263], ["O", "4e", 0.2742, 0.6964, 0.0428], ["O", "4e", 0.3424, 0.2251, 0.0421]], "relaxed_in": "r²SCAN", "starting_structure": "a guess, made by putting other elements into another crystal's structure, with its cell estimated from like compounds, by learned potentials and a fit to DFT's volumes"}, "values": {"plasma_frequency_eV": 0.28, "rms_fermi_velocity_1e5_m_per_s": 0.99, "resistivity_times_mean_free_path_1e-16_ohm_m2": 684, "lowest_plasma_frequency_eV": 0.22, "highest_plasma_frequency_eV": 0.31, "resistivity_times_mean_free_path_along_best_axis_1e-16_ohm_m2": 584, "resistivity_times_mean_free_path_along_worst_axis_1e-16_ohm_m2": 994, "spin_polarisation_of_current_percent": 100}, "ground_state": {"method": "r²SCAN", "program": "dft", "energy_above_hull_meV_per_atom": 8, "magnetic_order": "ferrimagnetic"}, "notes_on_the_results": {"notes": ["The plasma frequency is 0.31 eV along b, 0.30 normal to the bc plane and 0.22 along c, with a root mean square of 0.28.", "The resistivity times λ is 584 × 10⁻¹⁶ Ω m² at 4° from the normal to the bc plane, 600 along b and 994 at 4° from c, with a harmonic mean of 684.", "The mean plasma frequency is 0.28 eV for the majority spin and 0.00 eV for the minority spin, which add in squares. In these sums the two spins have 0.04 and 0.00 states per eV and atom. With one relaxation time, the current's spin polarisation is 100%, in favour of the majority spin.", "In this method it has few carriers, whose number rests on a slight overlap of the bands, so these figures are only rough.", "The remaining notes are on the crystal's structure and ground state.", "Spin–orbit coupling takes the ground state's density of states at the Fermi level from 0.09 to 0.13 per eV per atom."]}, "run_times": {"this_property": ["r²SCAN single point with band energies, 10 runs (20 atoms, 336 k-points, spin-polarised): from 2.0 min (bands at 267 k-points) to 4.7 min (bands at 502 k-points) on 16 vCPUs, summing to 35 min.", "BoltzTraP2, band interpolation and Boltzmann transport, 4 runs (20 atoms): from 2 s (8 bands, 84 irreducible k-points) to 10 s (9 bands, 1,505 irreducible k-points) on 4 vCPUs (Intel Xeon), summing to 19 s.", "Together these used 9.2 vCPU-hours."]}}